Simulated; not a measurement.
{"formula": "Na2LaYF8", "space_group": "I-4m2", "property": "refractive index and optical absorption", "method": {"name": "r²SCAN by independent particles, moved to HSE06's gap, without excitons, local fields, phonons or spin–orbit coupling", "program": "dft", "known_error": "In our tests on 54 crystals with direct gaps over 1.2 eV, it missed the refractive index measured below the gap by 3% on average, while Abbe numbers were about a quarter too high, and absorption near the edge was often only half the measured."}, "notes": ["r²SCAN misplaces the f levels of La, so the transitions from or to them are unreliable.", "The onsets rest on HSE06's gap, which is too narrow in such halides, and leave out excitons, which lower a real edge and so take back part of that error. In our tests on five, that gap lay from 1.5 eV under the measured edge of absorption to 0.3 above it.", "The remaining notes are on the crystal's structure and ground state.", "The gap of a halide in r²SCAN is typically 25 to 35% too narrow, by our tests."], "values": {"refractive_index_at_long_wavelengths": 1.47, "electronic_permittivity": 2.15, "refractive_index_at_589_nm": 1.47, "refractive_index_at_589_nm_by_polarisation": {"across c": 1.47, "along c": 1.48}, "birefringence_at_long_wavelengths": 0.008, "birefringence_at_589_nm": 0.008, "abbe_number": 96, "onset_of_direct_absorption_at_1_per_μm_eV": 9.34, "onset_above_band_gap_eV": 0.22, "onset_of_direct_absorption_at_10_per_μm_eV": 9.55, "direct_absorption_at_589_nm_per_μm": 0, "efficiency_of_an_ideal_solar_cell_0.5_μm_thick_by_direct_absorption_percent": 0.0}, "structure": {"cell": {"a": 5.52, "c": 11.04}, "sites": [["Na", "2a", 0, 0, 0], ["Na", "2c", 0, 0.5, 0.25], ["La", "2b", 0, 0, 0.5], ["Y", "2d", 0, 0.5, 0.75], ["F", "16j", 0.2368, 0.2601, 0.6294]], "relaxed_in": "r²SCAN", "starting_structure": "a calculated one from the Alexandria database"}, "ground_state": {"method": "r²SCAN", "program": "dft", "energy_above_hull_meV_per_atom": 26, "magnetic_order": "none"}, "notes_on_the_results": {"notes": ["Every transition is moved up by 1.69 eV, which makes the least direct gap 9.12 eV, as in HSE06. That is also its band gap.", "The transition across r²SCAN's least direct gap, at Γ, is forbidden or nearly so: its Kane energy 2|p|²/m is under 0.01 eV. The first transition at that point whose mean Kane energy is 1 eV or more lies 0.63 eV higher.", "The polarisations' onsets lie close together: their spread, from where one reaches 1 per μm to where all do, is 0.05 eV.", "Up to 16 eV, the mean ε₂, smoothed by 0.1 eV, has a peak of 3.1 at 12.8 eV."]}, "run_times": {"this_property": ["HSE06 single point with band energies (12 atoms, 32 k-points, bands at 4 k-points): 16 s on 16 vCPUs (AMD EPYC).", "r²SCAN single point with independent-particle optics (12 atoms, 5×5×5 k-mesh, 107 bands, k·p interpolation between the k-points): 56 s on 4 vCPUs (Intel Xeon).", "r²SCAN single point with independent-particle optics (12 atoms, 5×5×5 k-mesh, 1 k-point for the optics, 45 empty bands): 23 s on 4 vCPUs (Intel Xeon).", "Together these used 9.5 vCPU-minutes."]}}